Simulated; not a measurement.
{"formula": "Li2S2", "space_group": "P4_2/mnm", "property": "band gap", "method": {"name": "HSE06, without phonons or spin–orbit coupling, but for the values that name the coupling", "program": "dft", "known_error": "In our tests on 150 semiconductors to which it gave 1 to 4 eV, HSE06 missed the measured gap by 0.3 eV on average, and was up to about 1 eV too narrow in ionic ones."}, "notes": ["HSE06's band edges were sought on its k-mesh, at points where the ground state's bands lie at or near their edges, and where its own levels pointed to a narrower gap. So a place that symmetry doesn't fix is usually taken from those bands, and is only rough.", "Coordinates of k are in the reciprocal axes of the conventional cell."], "structure": {"cell": {"a": 5.055, "c": 6.059}, "sites": [["Li", "4d", 0, 0.5, 0.25], ["S", "4f", 0.1477, 0.1477, 0]], "relaxed_in": "r²SCAN", "starting_structure": "a calculated one from the Open Quantum Materials Database"}, "values": {"band_gap_eV": 2.84, "gap_type": "indirect", "valence_top_at": "A", "conduction_bottom_at": "near k = (0.25, 0.25, 0)", "least_direct_gap_eV": 3.41, "least_direct_gap_at": "near k = (0.25, 0.25, 0)", "band_gap_with_spin_orbit_eV": 2.84}, "ground_state": {"method": "r²SCAN", "program": "dft", "energy_above_hull_meV_per_atom": 50, "band_gap_eV": 2.03, "magnetic_order": "none"}, "notes_on_the_results": {"notes": ["Spin–orbit coupling doesn't change the gap in r²SCAN on this structure, and so is taken not to change HSE06's."]}, "run_times": {"this_property": ["HSE06 single point (8 atoms, 64 k-points): 5 s on 16 vCPUs (AMD EPYC).", "r²SCAN+SOC single point with band energies (8 atoms, 64 k-points, with a search for the band edges over many further k-points): 5 s on 16 vCPUs (Intel Xeon).", "Together these used 2.7 vCPU-minutes.", "Of these, the runs added for a study of the band edges with spin–orbit coupling (methods run: r²SCAN+SOC) used 80 vCPU-seconds.", "A calculation may also rest on runs that weren't added for it."]}}